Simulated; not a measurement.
{"formula": "YPu4O10", "space_group": "I4/m", "property": "relaxed structure and formation energy", "method": {"name": "r²SCAN", "program": "dft", "known_error": "On compounds of Pa to Cm in our tests, with or without rVV10, it missed over 50 measured formation enthalpies by 0.07 to 0.08 eV per atom and 147 volumes by 2.2% on average."}, "notes": ["A learned potential took the relaxation's first steps, and DFT finished it. No distortion of lower symmetry was looked for, except any that an order of spins or orbitals brings, so the crystal may be unstable against one.", "The values with spin–orbit coupling rest on a further run, with no atom moved and the spins started along c. All the others leave it out. With Pa to Cm we haven't tested the coupling's effect on the formation energy against measurement, and it can differ much between functionals and between programs.", "The hull is built from a list of measured and predicted phases of these elements, in the same method. Most of those were relaxed by a learned potential and then loosely by DFT, which in a few left the potential's cell as it was.", "In our tests the cohesive energies of 22 transition metals missed by 0.4 eV per atom on average, and a compound carries its elements' errors in proportion.", "In our tests the cohesive energies of Th to Cm missed by up to 1 eV per atom.", "The density takes Pu's mass number as 244.", "The states at the Fermi level are averaged over about 0.1 eV.", "A label such as O1 counts that element's sites, in the structure's order.", "Our list of phases has no other structure of this formula, so none was compared.", "A partly filled 5f shell has several states in r²SCAN, and a calculation can end in one that is up to 0.1 eV per atom above the lowest, with another gap and another ranking of the magnetic orders.", "The moments on plutonium are the spins alone, without the orbital moment, which opposes the spin and is usually as large or larger. The real moments on plutonium, and their order, may be quite different, or they may vanish.", "Plutonium has no stable isotope, so this crystal is radioactive.", "r²SCAN can give a metal moments that are too large, or that the real one lacks, and can choose the wrong order."], "caution": "Some of these results are doubtful; see the notes after them.", "structure": {"cell": {"a": 8.494, "c": 5.338}, "sites": [["Y", "2a", 0, 0, 0], ["Pu", "8h", 0.2009, 0.3994, 0], ["O", "4d", 0, 0.5, 0.25], ["O", "16i", 0.1017, 0.2032, 0.2535]], "relaxed_in": "r²SCAN", "before_relaxation": {"source": "a guess, made by putting other elements into another crystal's structure, and relaxing or resizing it with learned potentials", "space_group": "I4/m", "cell": {"a": 8.477, "c": 5.363}, "sites": [["Y", "2a", 0, 0, 0], ["Pu", "8h", 0.2011, 0.3989, 0], ["O", "4d", 0, 0.5, 0.25], ["O", "16i", 0.1004, 0.2036, 0.2535]]}}, "values": {"formation_energy_eV_per_atom": -3.547, "energy_above_hull_meV_per_atom": 9, "cohesive_energy_eV_per_atom": 6.58, "band_gap_eV": 0.0, "states_at_fermi_level_per_eV_per_atom": 0.37, "unenhanced_sommerfeld_coefficient_mJ_per_K2_per_mol_of_atoms": 0.87, "density_g_per_cm3": 10.56, "volume_Å3_per_atom": 12.84, "magnetic_order": "ferromagnetic", "kind_of_order_is_decided_in_this_method": true, "net_moment_μB_per_formula_unit": 15.0, "formation_energy_with_spin_orbit_eV_per_atom": -3.59, "band_gap_with_spin_orbit_eV": 0.0, "states_at_fermi_level_with_spin_orbit_per_eV_per_atom": 0.37, "dimensions_of_bonding": 3, "is_polar": false, "nearest_neighbours_Å": {"Pu–O": 2.3, "Y–O": 2.36}, "neighbours": {"Y": "8 O at 2.36 Å [YO₈ cube]", "Pu": "8 O (2 at 2.30, 4 at 2.31 and 2 at 2.33 Å) [PuO₈ cube]", "O1": "4 Pu at 2.33 Å", "O2": "3 Pu (1 at 2.30 and 2 at 2.31 Å) and 1 Y at 2.36 Å"}, "shortest_distances_of_other_pairs_Å": {"Pu–Pu": 3.78, "Y–Pu": 3.78}, "lowest_mixture_of_other_formulas": [{"formula": "PuO2", "space_group": "Fm-3m", "share_of_atoms": 0.6, "formation_energy_eV_per_atom": -3.581, "structure_is_from": "the Materials Project"}, {"formula": "YPuO4", "space_group": "R-3m", "share_of_atoms": 0.4, "formation_energy_eV_per_atom": -3.519, "structure_is_from": "OQMD"}], "energy_above_that_mixture_meV_per_atom": 9}, "notes_on_the_results": {"notes": ["Through its 8 O, Y shares edges with 12 Pu. Through its 8 O, Pu shares edges with 3 Y and 9 Pu.", "The formation energy is relative to hcp Y (ferromagnetic in r²SCAN, unlike the real metal; the moments lower that metal by about 40 meV per Y atom), distorted δ-Pu (not its usual form, antiferromagnetic in r²SCAN, unlike the real metal) and O₂ molecules.", "The relaxed crystal is itself among the listed phases, one built by analogy with a form of YTh₄O₁₀.", "r²SCAN puts the filled 5f levels of plutonium too high and the empty ones too low, which can close a gap, and then makes its magnetic order unreliable. Such salts are usually insulators, so the real crystal may well have a gap."]}, "run_times": {"relaxation_and_ground_state": ["The learned potential PET-OMat, first guess at the structure, which DFT may not use (15 atoms): 7 s on 4 vCPUs (AMD EPYC).", "r²SCAN single point, 2 runs (15 atoms, spin-polarised): 31 s (45 k-points) and 77 s (160 k-points, light settings) on 4 vCPUs (Intel Xeon).", "r²SCAN single point, 12 runs (spin-polarised): from 27 s (15 atoms, 192 k-points, light settings) to 8.2 min (60 atoms, 48 k-points, light settings) on 16 vCPUs (Intel Xeon), summing to 25 min.", "r²SCAN single point, 2 runs (30 atoms, spin-polarised): 8.1 min (96 k-points, light settings) and 23 min (320 k-points) on 32 vCPUs.", "r²SCAN relaxation, 2 runs (spin-polarised, 7 steps): 2.6 min (15 atoms, 256 k-points) and 23 min (60 atoms, 54 k-points) on 16 vCPUs (Intel Xeon).", "r²SCAN relaxation, 2 runs (30 atoms, spin-polarised, 9 steps): 38 min (120 k-points) and 72 min (320 k-points) on 32 vCPUs.", "r²SCAN relaxation, with its SCF unconverged, 2 runs (30 atoms, spin-polarised): 12 min (120 k-points) and 25 min (320 k-points) on 16 vCPUs (Intel Xeon).", "r²SCAN single point, with its SCF unconverged (30 atoms, 320 k-points, spin-polarised): 18 min on 16 vCPUs (Intel Xeon).", "r²SCAN single point with band energies, 3 runs (15 atoms, 640 k-points, spin-polarised): from 63 s (bands at 30 k-points) to 2.1 min (bands at 191 k-points) on 16 vCPUs (Intel Xeon), summing to 4.5 min.", "r²SCAN single point with density of states (15 atoms, 6×6×6 k-mesh, 12×12×12 k-mesh for the density of states, spin-polarised): 48 s on 16 vCPUs (Intel Xeon).", "r²SCAN+SOC single point with density of states (15 atoms, 6×6×6 k-mesh, 12×12×12 k-mesh for the density of states): 7.3 min on 16 vCPUs (Intel Xeon).", "Together these used 107 vCPU-hours."]}}